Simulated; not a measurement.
{"formula": "ZnNiO2", "space_group": "R-3m", "property": "Raman spectrum", "method": {"name": "harmonic modes at Γ, from force constants by displacements in r²SCAN+U, and Raman tensors by perturbation theory in PBEsol, with Placzek's formula for a powder's areas at 532 nm and 300 K, off resonance", "program": "The DFT code, with our own scripts for the modes, their symmetries and their areas", "known_error": "In our tests on 11 magnets with a gap, ten of them with a U, half of 62 measured Raman lines were met within 1.2%, and nine in ten within 3.8%."}, "notes": ["Strongest means of largest area. Widths aren't calculated, and a narrow line may stand taller.", "At third order the DFT code takes a magnet only in a GGA without a U, whose gap is usually far too narrow, and the response may then be several times too large. So the lines' areas, the permittivity and any longitudinal frequency are unsettled, and nothing that rests on them counts as a value.", "Only a few kinds of bond are examined in naming a mode's motion, so it may also stretch others.", "Scattering by magnons is left out.", "The remaining notes are on the crystal's structure and ground state.", "In our tests on oxides of divalent Mn or Ni, the gap in r²SCAN with a U was mostly too narrow, by up to 1.8 eV.", "r²SCAN+U can choose the wrong magnetic order, or give one to a crystal that really has none."], "caution": "Some of these results are doubtful; see the notes after them.", "values": {"lines_allowed_by_symmetry": 2, "strongest_line_cm-1": null, "strongest_line_percent_of_area": null, "strongest_line_efficiency_1e-9_per_cm_per_sr": null, "total_efficiency_1e-9_per_cm_per_sr": null, "lines": [{"frequency_cm-1": 287, "symmetry": "Eg", "area_percent_of_strongest": null, "kinetic_energy_and_motion": "O 100%"}, {"frequency_cm-1": 538, "symmetry": "A1g", "area_percent_of_strongest": null, "kinetic_energy_and_motion": "O 100%; stretches Zn–O and Ni–O"}], "optical_modes_by_where_symmetry_allows_them": {"Raman": "A1g + Eg", "infrared": "2A2u + 2Eu"}, "mean_electronic_permittivity_in_PBEsol": null}, "structure": {"cell": {"a": 2.991, "c": 14.633}, "sites": [["Zn", "3a", 0, 0, 0], ["Ni", "3b", 0, 0, 0.5], ["O", "6c", 0, 0, 0.2488]], "relaxed_in": "r²SCAN+U (U = 2.4 eV on Ni)", "starting_structure": "a calculated one from the Alexandria database"}, "ground_state": {"method": "r²SCAN+U", "program": "dft", "energy_above_hull_meV_per_atom": 61, "magnetic_order": "antiferromagnetic"}, "notes_on_the_results": {"notes": ["By the unsettled areas, the line of largest area, at 287 cm⁻¹ and of symmetry Eg, has an efficiency of 6201 × 10⁻⁹ per cm and steradian, and 96% of the area of all the lines. Together, they have 6439 × 10⁻⁹ per cm and steradian.", "With a least direct gap of only 0.99 eV in PBEsol, the Raman strengths are rough, and in our test a gap of 1.2 eV gave ZnO the wrong strongest line. They grow fast as a gap narrows, so any error in the gap shows in them, and a laser of 2.33 eV that is near the real gap, or above it, gives other strengths, by resonance.", "A separate calculation of its harmonic spectrum, by frozen waves, found no imaginary mode at its own wavevectors."]}, "run_times": {"this_property": ["r²SCAN+U finite-difference Γ-point phonons with their ground state (8 atoms, 196 k-points, spin-polarised): 2.7 min on 16 vCPUs (AMD EPYC).", "PBEsol single point, 3 runs (8 atoms, spin-polarised): from 6 s (128 k-points) to 9 s (675 k-points) on 4 vCPUs (Intel Xeon), summing to 23 s.", "PBEsol DFPT Raman tensors and χ⁽²⁾ with their ground state (8 atoms, 128 k-points, 576-point non-uniform k-mesh for the field's response in a reduced basis, spin-polarised): 22 min on 16 vCPUs (Intel Xeon).", "PBEsol single point with band energies, 3 runs (8 atoms, 675 k-points, spin-polarised): from 10 s (bands at 19 k-points) to 18 s (bands at 162 k-points) on 4 vCPUs (Intel Xeon), summing to 38 s.", "Together these used 6.8 vCPU-hours."]}}